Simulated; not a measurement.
{"series": "Guests put into the same voids of amorphous WN, in which only the guest changes", "guest": "Rh", "host": "amorphous WN", "what": "One extra Rh atom, put in turn into each cell's roomiest void and the roomiest that lies 4.5 Å or more from that, and the lowest way that was found out of the place in which it comes to rest. That can be the site of a host atom, which it has pushed away. These are single hops, often uphill or with neighbours moving too, and not a path across the film.", "method": "Plane-wave PAW DFT in our DFT code, in neutral cells at the host's own lattice, with a Gaussian smearing of 0.1 eV and no vibrational terms. r²SCAN relaxed the atoms to about 0.025 eV/Å, and ran climbing-image elastic bands to 0.06, at the one k-point (¼, ¼, ¼) and without the program's default test that a top has only one unstable direction. Its energies are single points with a search for lower electronic states, on a shifted 2×2×2 mesh, with a smooth cutoff centred on 510 eV, and are extrapolated to no smearing. PBEsol and RPBE have the same structures, scaled to the host's volume in that functional, with no relaxation or search of their own, so a very low barrier can come out negative. They start from r²SCAN's state, or for a foreign guest from V to Ni afresh, with a moment on it.", "search": "The learned potential PET-MAD-S 1.6 let the guest fall, up to six times, to any lower state that it found within 2 Å or behind a barrier under 0.3 eV. It then pulled it in up to 16 directions until it rested in a well 2 Å or more away, and relaxed up to six of those paths. r²SCAN ran up to four of the lowest. From r²SCAN's start, another learned potential then made bands to up to 32 points around the guest, and r²SCAN ran up to three of the lowest. Where r²SCAN met a lower start, both searches proposed again from there, for up to six rounds in all. r²SCAN's lowest band from the last start that moves the guest 1.8 Å or more is given, with any that ends in a well preferred. In 2 of the voids a like guest's result pointed to a much lower path or site, so its path, or its whole structure with this guest in its place, was tried too, with more rounds from any lower start. ", "definitions": "The solution energy is the cell's with the guest, less the host's and that of an atom of the guest's element. Where the host relaxed to a lower state once the guest was taken out, that state is the reference (host_settled_by_eV). The barrier is the path's top over its start, and the top over the element is the sum of those two. Any settling of the glass along the path counts in its top and end. An element's reference is its crystal, relaxed in each functional: face-centred cubic Rh. A rate is (kT/h) exp(−barrier/kT), with that prefactor assumed, for a guest that is already at the start. It ignores the hop back, and so is no rate of diffusion. Neighbours lie within 0.45 Å of the sum of the two covalent radii. Charges and volumes are Bader's, and are null where the program warned of unstable basins at or beside the guest, and for Be, whose charges proved erratic. Moments are Hirshfeld's, and in a host that is otherwise no magnet a small one on the cell alone may be an artefact. atoms_near lists those within 3.6 Å of the guest, by their x, y and z from it in Å. band is at the one k-point, and gives each image's distance of the guest from its start in Å, and its energy in eV. Of the other bands, an unfinished one was usually stopped as too high, so its top is no saddle, and one to no well ends under 0.05 eV below its top. band's_warnings are the program's own codes. estimated_change_at_a_relaxed_volume_eV comes from the pressures and the bulk modulus, and isn't included in any value.", "lab_check": "This missed its check. It rests on three loose measurements of Cu's activation energy, with a mark of 25% on average. The last probably includes the energy of solution, and our mean top over the element is 58% under it. We found no value that we could use for amorphous Ta–N, Ta–Si–N, Ti–Si–N, W–N or a carbide. In 32 scored cases in metallic glasses the same barrier was on average 53% off, and too low in all. So these single hops' barriers and rates shouldn't be taken for those of long-range diffusion. No solution energy was checked.", "known_errors": "Sites differ, so in nitrides and carbides a case's mean solution energy has a standard error of about 0.24 eV (34% of its typical size), and its mean barrier one of 0.23 eV (18%). In other hosts those are 0.16 eV (26%) and 0.18 eV (16%). A missed path leaves a barrier too high, and a missed site leaves a solution energy too high and usually its barrier too low. A settling of the glass that no run exposed counts as binding, and leaves a solution energy too low. The later rounds of the search lowered the first round's top by over 0.1 eV in 161 of 791 voids. In 5% of hops the motion across the top is chiefly the host's, so the barrier of the guest's own step may differ. In 15 cases, a search twice as hard from another seed moved 90 solution energies by a mean of 0.24 eV (31% of their mean size): 22 down and 14 up by over 0.1 eV, and at worst by 2.0. It moved 88 barriers by a mean of 0.29 eV (22% of their mean size): 22 down and 24 up by over 0.1 eV, and at worst by 2.5. It moved those 15 cases' mean barriers by a mean of 0.16 eV (12% of their mean size). Going from the one k-point to the mesh moved 1309 barriers of voids and vacancies by a mean of 0.05 eV (5% of their mean size), and a 3×3×3 mesh then moved 16 voids' barriers by a mean of 0.02 eV (1% of their mean size). VASP's r²SCAN, on the same structures, differed from 23 barriers by a mean of 0.005 eV (0.5% of their mean size). The test of a top's order left 13 voids' barriers unchanged, 12 of them in metallic glasses. Three more, in trial cells of nitrides, gave no comparison, as the repeat found a lower start. No larger cell was tried.", "the_host": {"cells": "3 periodic cells with no surface, chosen from four or five for a low energy and no strong Bragg peak, though so small a cell can be partly ordered or demixed. Learned potentials quenched them from the melt (NEP89, under 1 GPa, at about 200 and 500 K/ps; PET-MAD-S 1.6 at about 300 K/ps), with springs to keep hot anions from pairing. The learned PET-MAD-S 1.6 annealed each briefly and kept whichever of 360 or more local disturbances, swaps of unlike atoms among them, lowered it, and r²SCAN relaxed it to about zero stress. Such a glass can still settle further, and a deposited film can be more porous, less pure or crystalline.", "atoms_in_a_cell": {"N": 56, "W": 56}, "in_r²SCAN_without_spin": {"density_g_cm3": 14.01, "one_cell's_rough_bulk_modulus_GPa": 280, "states_at_the_Fermi_level_per_eV_and_atom": 0.3, "mean_Bader_charges_e": {"N": -1.47, "W": 1.47}}}, "over_the_voids": {"solution_energy_eV": {"count": 6, "mean": {"r²SCAN": 0.39, "PBEsol": 0.19, "RPBE": 0.64}, "r²SCAN's_range": [-0.69, 1.0], "r²SCAN's_standard_error": 0.26, "methods'_agreement_beyond_0.05_eV": {"on_each_member's_sign": {"agree": 5, "disagree": 1}, "on_each_pair's_order": {"agree": 13, "disagree": 2}}}, "barrier_eV": {"count": 6, "mean": {"RPBE": 1.28}, "r²SCAN's_range": [0.49, 2.07], "r²SCAN's_standard_error": 0.28, "methods'_agreement_beyond_0.05_eV": {"on_each_member's_sign": {"agree": 6, "disagree": 0}, "on_each_pair's_order": {"agree": 12, "disagree": 0, "too_close_to_tell": 3}}}, "top_over_the_element_eV": {"count": 6, "mean": {"PBEsol": 1.59, "RPBE": 1.92}, "r²SCAN's_range": [0.63, 2.77], "r²SCAN's_standard_error": 0.32, "methods'_agreement_beyond_0.05_eV": {"on_each_member's_sign": {"agree": 6, "disagree": 0}, "on_each_pair's_order": {"agree": 15, "disagree": 0}}}}, "voids": [{"cell": 1, "barrier_eV": {"PBEsol": 1.17, "RPBE": 1.17}, "end_over_start_eV": {"RPBE": 1.09}, "barrier_in_VASP_on_the_same_structures_eV": {"r²SCAN": 1.39}, "log10_of_the_hop's_rate_per_s": {"100 °C": {"r²SCAN": -5.9, "PBEsol": -2.9, "RPBE": -2.9, "spread": 3.0}, "400 °C": {"r²SCAN": 2.7, "PBEsol": 4.4, "RPBE": 4.4, "spread": 1.7}}, "in_r²SCAN": {"start's_distance_from_the_void_Å": 0.8, "at_the_start": {"neighbours": {"N": {"count": 2, "shortest_Å": 2.04, "mean_Å": 2.18}, "W": {"count": 7, "shortest_Å": 2.58, "mean_Å": 2.79}}, "charge_e": -0.26, "volume_Å³": 16.5, "moment_μB": 0.0}, "host_atoms_displaced_over_1_Å_at_the_start": {"N": 1}, "rise_in_the_cell's_pressure_on_insertion_GPa": 0.44, "estimated_change_at_a_relaxed_volume_eV": {"solution_energy": 0.0, "barrier": -0.01}, "at_the_top": {"neighbours": {"N": {"count": 2, "shortest_Å": 2.09, "mean_Å": 2.16}, "W": {"count": 6, "shortest_Å": 2.49, "mean_Å": 2.83}}, "charge_e": -0.13, "volume_Å³": 17.0, "moment_μB": 0.0}, "moving_most_across_the_top": "W, 2.5 Å from the guest", "at_the_end": {"neighbours": {"N": {"count": 2, "shortest_Å": 2.0, "mean_Å": 2.01}, "W": {"count": 7, "shortest_Å": 2.58, "mean_Å": 2.93}}, "charge_e": 0.0, "volume_Å³": 17.1, "moment_μB": 0.0}, "jump_Å": 2.03, "neighbours_left_behind": 5, "other_atoms_that_moved_over_1_Å": [], "band": [[0.0, 0.0], [0.2, 0.16], [0.5, 0.4], [0.6, 0.47], [0.9], [1.5, 1.32], [1.6, 1.47], [1.7, 1.23], [2.0, 1.14]], "other_bands'_tops_eV": ["4.21 (unfinished)", "4.33 (unfinished)", "4.41 (unfinished)"], "moved_with_spin": false, "rise_in_the_cell's_pressure_from_start_to_top_GPa": 0.35}}, {"cell": 1, "doubts": ["Some of these results are doubtful; see the notes after them."], "solution_energy_eV": {"r²SCAN": 0.7, "PBEsol": 0.37, "RPBE": 0.81}, "barrier_eV": {"r²SCAN": 2.07, "PBEsol": 2.09, "RPBE": 2.12}, "top_over_the_element_eV": {"r²SCAN": 2.77, "PBEsol": 2.46, "RPBE": 2.93}, "end_over_start_eV": {"r²SCAN": 0.71, "PBEsol": 0.71, "RPBE": 0.76}, "log10_of_the_hop's_rate_per_s": {"100 °C": {"r²SCAN": -15.1, "PBEsol": -15.3, "RPBE": -15.8, "spread": 0.7}, "400 °C": {"r²SCAN": -2.3, "PBEsol": -2.5, "RPBE": -2.7, "spread": 0.4}}, "host_settled_by_eV": {"r²SCAN": 0.39}, "in_r²SCAN": {"start's_distance_from_the_void_Å": 0.4, "at_the_start": {"neighbours": {"N": {"count": 2, "shortest_Å": 2.2, "mean_Å": 2.21}, "W": {"count": 9, "shortest_Å": 2.62, "mean_Å": 2.84}}, "charge_e": -0.25, "volume_Å³": 15.0, "moment_μB": 0.0, "atoms_near": "N -1.78 0.54 -1.17; N 1.31 1.65 -0.74; W 1.42 -1.11 1.89; W -1.61 -1.49 -1.43; W -1.90 1.80 0.53; W -0.49 2.00 -1.78; N 1.50 1.04 2.07; W -1.46 -1.80 1.51; W 0.60 2.58 0.89; N 2.63 -0.92 0.31; N 0.35 -2.61 1.16; W -0.44 0.40 2.87; N -2.31 0.20 1.93; N 0.14 -2.48 -1.75; W 2.05 -1.92 -1.28; N 0.37 0.73 -3.17; N -2.90 -1.60 0.15; W 3.22 0.82 -0.56; N -0.78 2.42 2.54"}, "host_atoms_displaced_over_1_Å_at_the_start": {"N": 1}, "rise_in_the_cell's_pressure_on_insertion_GPa": 0.99, "estimated_change_at_a_relaxed_volume_eV": {"solution_energy": -0.05, "barrier": -0.01}, "at_the_top": {"neighbours": {"N": {"count": 3, "shortest_Å": 1.98, "mean_Å": 2.08}, "W": {"count": 7, "shortest_Å": 2.46, "mean_Å": 2.8}}, "charge_e": 0.15, "volume_Å³": 14.3, "moment_μB": 0.0}, "moving_most_across_the_top": "the guest", "at_the_end": {"neighbours": {"N": {"count": 4, "shortest_Å": 2.05, "mean_Å": 2.15}, "W": {"count": 7, "shortest_Å": 2.6, "mean_Å": 2.81}}, "charge_e": 0.14, "volume_Å³": 13.9, "moment_μB": 0.0}, "jump_Å": 3.42, "neighbours_left_behind": 9, "other_atoms_that_moved_over_1_Å": [], "band": [[0.0, 0.0], [0.5, 0.21], [1.0, 0.84], [1.1, 0.98], [1.2, 1.04], [1.7, 1.52], [2.2, 1.82], [2.6, 1.95], [3.1, 1.63], [3.4, 1.1], [3.4, 0.66]], "other_bands'_tops_eV": ["1.99", "2.09 (unfinished)", "2.43 (unfinished)", "2.58 (unfinished)", "2.86 (unfinished)", "3.67 (unfinished)"], "moved_with_spin": false, "rise_in_the_cell's_pressure_from_start_to_top_GPa": 0.08}, "notes_on_the_results": {"doubts": ["The host settled by 0.4 eV around this guest, so its cell is no longer quite the one that other guests met."]}}, {"cell": 2, "solution_energy_eV": {"r²SCAN": 1.0, "PBEsol": 0.56, "RPBE": 1.28}, "barrier_eV": {"r²SCAN": 0.85, "PBEsol": 0.93, "RPBE": 0.63}, "top_over_the_element_eV": {"r²SCAN": 1.85, "PBEsol": 1.49, "RPBE": 1.91}, "end_over_start_eV": {"r²SCAN": 0.44, "PBEsol": 0.46, "RPBE": 0.19}, "log10_of_the_hop's_rate_per_s": {"100 °C": {"r²SCAN": 1.4, "PBEsol": 0.3, "RPBE": 4.4, "spread": 4.1}, "400 °C": {"r²SCAN": 6.8, "PBEsol": 6.2, "RPBE": 8.4, "spread": 2.2}}, "in_r²SCAN": {"start's_distance_from_the_void_Å": 0.5, "at_the_start": {"neighbours": {"N": {"count": 4, "shortest_Å": 2.13, "mean_Å": 2.28}, "W": {"count": 8, "shortest_Å": 2.67, "mean_Å": 2.91}}, "charge_e": 0.11, "volume_Å³": 14.9, "moment_μB": 0.0}, "host_atoms_displaced_over_1_Å_at_the_start": {}, "rise_in_the_cell's_pressure_on_insertion_GPa": -0.39, "estimated_change_at_a_relaxed_volume_eV": {"solution_energy": 0.0, "barrier": -0.02}, "at_the_top": {"neighbours": {"N": {"count": 3, "shortest_Å": 1.97, "mean_Å": 2.15}, "W": {"count": 7, "shortest_Å": 2.66, "mean_Å": 2.92}}, "charge_e": 0.16, "volume_Å³": 16.3, "moment_μB": 0.0}, "moving_most_across_the_top": "the guest", "at_the_end": {"neighbours": {"N": {"count": 3, "shortest_Å": 2.02, "mean_Å": 2.1}, "W": {"count": 6, "shortest_Å": 2.66, "mean_Å": 2.82}}, "charge_e": 0.18, "volume_Å³": 16.2, "moment_μB": 0.0}, "jump_Å": 2.12, "neighbours_left_behind": 7, "other_atoms_that_moved_over_1_Å": [], "band": [[0.0, 0.0], [0.2, 0.1], [0.3, 0.31], [0.8, 0.68], [1.4, 0.81], [1.8, 0.53], [2.1, 0.37]], "other_bands'_tops_eV": ["0.86", "0.88", "0.92", "1.00 (unfinished)"], "moved_with_spin": false, "rise_in_the_cell's_pressure_from_start_to_top_GPa": 1.35}}, {"cell": 2, "doubts": ["Some of these results are doubtful; see the notes after them."], "solution_energy_eV": {"r²SCAN": 0.24, "PBEsol": -0.09, "RPBE": 0.46}, "barrier_eV": {"r²SCAN": 2.02, "PBEsol": 1.94, "RPBE": 1.75}, "top_over_the_element_eV": {"r²SCAN": 2.26, "PBEsol": 1.85, "RPBE": 2.21}, "end_over_start_eV": {"r²SCAN": -0.14, "PBEsol": -0.01, "RPBE": -0.21}, "log10_of_the_hop's_rate_per_s": {"100 °C": {"r²SCAN": -14.4, "PBEsol": -13.3, "RPBE": -10.8, "spread": 3.6}, "400 °C": {"r²SCAN": -2.0, "PBEsol": -1.4, "RPBE": 0.0, "spread": 2.0}}, "host_settled_by_eV": {"r²SCAN": 1.19}, "in_r²SCAN": {"start's_distance_from_the_void_Å": 0.8, "at_the_start": {"neighbours": {"N": {"count": 3, "shortest_Å": 2.09, "mean_Å": 2.16}, "W": {"count": 8, "shortest_Å": 2.61, "mean_Å": 2.89}}, "charge_e": -0.09, "volume_Å³": 15.4, "moment_μB": 0.0}, "host_atoms_displaced_over_1_Å_at_the_start": {"W": 1}, "rise_in_the_cell's_pressure_on_insertion_GPa": 1.0, "estimated_change_at_a_relaxed_volume_eV": {"solution_energy": -0.01, "barrier": -0.01}, "at_the_top": {"neighbours": {"N": {"count": 3, "shortest_Å": 2.06, "mean_Å": 2.22}, "W": {"count": 6, "shortest_Å": 2.42, "mean_Å": 2.95}}, "charge_e": 0.11, "volume_Å³": 16.0, "moment_μB": 0.0}, "moving_most_across_the_top": "the guest", "at_the_end": {"neighbours": {"N": {"count": 2, "shortest_Å": 1.97, "mean_Å": 2.02}, "W": {"count": 9, "shortest_Å": 2.57, "mean_Å": 2.95}}, "charge_e": -0.05, "volume_Å³": 14.8, "moment_μB": 0.0}, "jump_Å": 4.5, "neighbours_left_behind": 9, "other_atoms_that_moved_over_1_Å": ["N 1.0"], "band": [[0.0, 0.0], [0.3, 0.28], [0.9, 0.7], [0.9, 1.2], [1.3, 1.93], [1.8, 1.77], [2.4, 1.89], [3.2, 1.8], [3.6, 1.05], [4.0, 0.3], [4.5, -0.22]], "other_bands'_tops_eV": ["2.17", "2.75 (unfinished)", "2.06 (unfinished)"], "proposed_paths_that_gave_no_band": 2, "moved_with_spin": false, "rise_in_the_cell's_pressure_from_start_to_top_GPa": 0.34}, "notes_on_the_results": {"doubts": ["The host settled by 1.2 eV around this guest, so its cell is no longer quite the one that other guests met."]}}, {"cell": 3, "took_the_site_of_a_host_atom": "N", "doubts": ["Some of these results are doubtful; see the notes after them."], "solution_energy_eV": {"r²SCAN": 0.13, "PBEsol": 0.11, "RPBE": 0.4}, "barrier_eV": {"r²SCAN": 0.49, "PBEsol": 0.28, "RPBE": 0.36}, "top_over_the_element_eV": {"r²SCAN": 0.63, "PBEsol": 0.39, "RPBE": 0.75}, "end_over_start_eV": {"r²SCAN": 0.17, "PBEsol": 0.09, "RPBE": 0.02}, "log10_of_the_hop's_rate_per_s": {"100 °C": {"r²SCAN": 6.2, "PBEsol": 9.1, "RPBE": 8.1, "spread": 2.9}, "400 °C": {"r²SCAN": 9.4, "PBEsol": 11.0, "RPBE": 10.5, "spread": 1.6}}, "host_settled_by_eV": {"r²SCAN": 0.55}, "in_r²SCAN": {"start's_distance_from_the_void_Å": 2.3, "at_the_start": {"neighbours": {"N": {"count": 3, "shortest_Å": 2.18, "mean_Å": 2.38}, "W": {"count": 7, "shortest_Å": 2.59, "mean_Å": 2.83}}, "charge_e": -0.27, "volume_Å³": 17.1, "moment_μB": 0.0}, "host_atoms_displaced_over_1_Å_at_the_start": {"N": 2, "W": 1}, "rise_in_the_cell's_pressure_on_insertion_GPa": 1.06, "estimated_change_at_a_relaxed_volume_eV": {"solution_energy": -0.04, "barrier": 0.0}, "at_the_top": {"neighbours": {"N": {"count": 3, "shortest_Å": 2.05, "mean_Å": 2.22}, "W": {"count": 9, "shortest_Å": 2.48, "mean_Å": 2.93}}, "charge_e": -0.12, "volume_Å³": 15.1, "moment_μB": 0.0}, "moving_most_across_the_top": "the guest", "at_the_end": {"neighbours": {"N": {"count": 2, "shortest_Å": 2.05, "mean_Å": 2.08}, "W": {"count": 8, "shortest_Å": 2.5, "mean_Å": 2.78}}, "charge_e": -0.32, "volume_Å³": 15.2, "moment_μB": 0.0}, "jump_Å": 2.31, "neighbours_left_behind": 5, "other_atoms_that_moved_over_1_Å": [], "band": [[0.0, 0.0], [0.3, 0.22], [0.5, 0.05], [0.7, 0.15], [1.6], [2.2, 0.37], [2.3, 0.31]], "other_bands'_tops_eV": ["0.93", "1.39 (unfinished)", "1.43 (unfinished)", "3.19 (unfinished)"], "moved_with_spin": false, "rise_in_the_cell's_pressure_from_start_to_top_GPa": -0.06}, "notes_on_the_results": {"doubts": ["The host settled by 0.6 eV around this guest, so its cell is no longer quite the one that other guests met."]}}, {"cell": 3, "solution_energy_eV": {"r²SCAN": -0.69, "PBEsol": -0.66, "RPBE": -0.49}, "barrier_eV": {"PBEsol": 1.93, "RPBE": 1.65}, "top_over_the_element_eV": {"PBEsol": 1.27, "RPBE": 1.16}, "end_over_start_eV": {"RPBE": 1.31}, "log10_of_the_hop's_rate_per_s": {"100 °C": {"r²SCAN": -14.9, "PBEsol": -13.2, "RPBE": -9.4, "spread": 5.5}, "400 °C": {"r²SCAN": -2.3, "PBEsol": -1.3, "RPBE": 0.8, "spread": 3.1}}, "host_settled_by_eV": {"r²SCAN": 0.14}, "in_r²SCAN": {"start's_distance_from_the_void_Å": 2.1, "at_the_start": {"neighbours": {"N": {"count": 2, "shortest_Å": 2.09, "mean_Å": 2.1}, "W": {"count": 7, "shortest_Å": 2.6, "mean_Å": 2.77}}, "charge_e": -0.35, "volume_Å³": 16.8, "moment_μB": 0.0, "atoms_near": "N -1.35 -1.47 -0.61; N 0.72 0.68 -1.85; W -2.24 -0.84 1.01; W 0.34 -2.62 -0.22; W 2.36 1.11 -0.78; W -0.35 2.38 -1.31; W -0.08 2.27 1.65; W 0.54 -1.06 2.59; N 1.14 2.67 0.13; W -2.35 1.80 0.43; N 0.12 0.99 3.14; N 2.47 -0.57 2.19; N -1.43 -1.61 2.58; N 0.83 -2.87 1.60; W 3.34 -1.07 0.37; N -3.55 0.27 -0.39"}, "host_atoms_displaced_over_1_Å_at_the_start": {"N": 1, "W": 1}, "rise_in_the_cell's_pressure_on_insertion_GPa": 2.1, "estimated_change_at_a_relaxed_volume_eV": {"solution_energy": -0.08, "barrier": -0.14}, "at_the_top": {"neighbours": {"N": {"count": 3, "shortest_Å": 1.94, "mean_Å": 2.26}, "W": {"count": 7, "shortest_Å": 2.46, "mean_Å": 3.02}}, "charge_e": -0.07, "volume_Å³": 17.9, "moment_μB": 0.0}, "moving_most_across_the_top": "the guest", "at_the_end": {"neighbours": {"N": {"count": 2, "shortest_Å": 1.95, "mean_Å": 2.0}, "W": {"count": 6, "shortest_Å": 2.51, "mean_Å": 2.83}}, "charge_e": -0.09, "volume_Å³": 17.1, "moment_μB": 0.0}, "jump_Å": 2.03, "neighbours_left_behind": 6, "other_atoms_that_moved_over_1_Å": ["W 1.1"], "band": [[0.0, 0.0], [0.1, 0.13], [0.3, 0.1], [0.5, 0.58], [1.0, 0.59], [0.5, 0.55], [0.5, 0.43], [0.5, 0.65], [0.7, 1.08], [1.5, 1.96], [2.0, 1.59]], "other_bands'_tops_eV": ["1.41 (to no well)", "2.13 (unfinished)", "3.88 (unfinished)"], "proposed_paths_that_gave_no_band": 1, "moved_with_spin": false, "rise_in_the_cell's_pressure_from_start_to_top_GPa": 1.54}}], "run_times": ["a search for paths on the learned potential PET-MAD-S 1.6 (113 atoms): 4,179 s on 16 vCPUs (AMD EPYC).", "r²SCAN relaxations and elastic bands in our DFT code, for a guest in a void, 18 runs (113 atoms): 24 to 146 s each on one H200.", "searches for saddles and their ends with a learned potential, and not DFT, 12 runs (113 atoms): 65 to 135 s each on one shared H100.", "searches for lower electronic states, and single points in r²SCAN, PBEsol and RPBE, in our DFT code, 7 runs (112 to 113 atoms): 28 to 103 s each on one H200.", "a search for paths on the learned potential PET-MAD-S 1.6, 5 runs (113 atoms): 1,405 to 3,452 s each on 4 vCPUs (AMD EPYC, AMD EPYC 9755, Intel Xeon).", "r²SCAN relaxations and elastic bands in our DFT code, for a guest in a void, 7 runs (113 atoms): 25 to 82 s each on one H100.", "searches for lower electronic states, and single points in r²SCAN, PBEsol and RPBE, in our DFT code, 6 runs (112 to 113 atoms): 29 to 83 s each on one H100.", "r²SCAN relaxation of an element's crystal in our DFT code (1 atoms): 9 s on 8 vCPUs (AMD EPYC).", "PBEsol relaxation of an element's crystal in our DFT code (1 atoms): 7 s on 8 vCPUs (AMD EPYC).", "RPBE relaxation of an element's crystal in our DFT code (1 atoms): 9 s on 8 vCPUs (AMD EPYC)."]}